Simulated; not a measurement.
{"formula": "V2RhIr", "space_group": "P4/mmm", "property": "Mössbauer parameters", "of": {"nucleus": "193Ir"}, "method": {"name": "r²SCAN", "program": "dft", "known_error": "These runs use the DFT code's usual PAW data, as the ground state did."}, "notes": ["The hyperfine field rests on the calculated magnetic order, leaves out its orbital and dipolar parts, which can be as large, and isn't given as a value. It has hardly been tested at this nucleus, and may be several times off.", "Spin–orbit coupling is left out, which can move the gradients at and beside Ir. In our tests it moved some heavy elements' by next to nothing, and Bi's in Bi₂Se₃ by over half.", "The gradients are those of the magnetic state, whose order, uneven filling of the orbitals or slight distortion can give a site a gradient or an asymmetry that the structure's symmetry forbids.", "A range runs over a site's atoms, which the magnetic state makes differ."], "caution": "The crystal's structure or ground state is in some doubt; see the notes after the results.", "structure": {"cell": {"a": 3.872, "c": 3.623}, "sites": [["V", "2e", 0, 0.5, 0.5], ["Rh", "1a", 0, 0, 0], ["Ir", "1c", 0.5, 0.5, 0]], "relaxed_in": "r²SCAN", "starting_structure": "a calculated one from the Alexandria database"}, "values": {"sites": {"Ir": {"isomer_shift_mm_per_s": {"from": 1.58, "to": 1.6}, "quadrupole_splitting_mm_per_s": 1.63, "Vzz_1e21_V_per_m2": 10.5, "asymmetry": 0.26, "Vzz_axis": "along c", "contact_hyperfine_field_T": null}}}, "ground_state": {"method": "r²SCAN", "program": "dft", "energy_above_hull_meV_per_atom": 41, "magnetic_order": "antiferromagnetic"}, "notes_on_the_results": {"notes": ["The parameters are for atoms at rest. Velocities are for the γ ray of 73 keV. The splitting has the sign of eQVzz, for the ground level's tabulated quadrupole moment Q of +751 mb (Stone, IAEA, INDC(NDS)-0833, 2021).", "At Ir the calculation gives a contact hyperfine field of zero.", "By Löwdin's projections in the DFT code, Ir's d orbitals hold 7.96 electrons, and dxy + dx²−y² − (dxz + dyz)/2 − dz² is −0.01, with z along the axis of Vzz. These counts move charge from anions to cations, so they compare only between sites with like neighbours, and to about 0.03 electron. A positive imbalance makes Vzz more positive, but uneven p orbitals, which aren't counted, often outweigh it.", "The isomer shift is against Ir metal, from the density at the nucleus by a straight line that is fitted to the measured shifts of 7 sites. So few sites make the known error itself unsure, and five of them are complex ions, which we calculated in salts of our own choice.", "The remaining notes are on the crystal's structure and ground state.", "DFT often gives a metal weak moments that the real one lacks, so this one's may not be real.", "In its magnetic order, a distortion strains the crystal by up to 0.3%, which is averaged out in the structure that is given."]}, "run_times": {"this_property": ["r²SCAN single point with electric field gradients (16 atoms, 900 k-points, spin-polarised): 1.7 min on 16 vCPUs (Intel Xeon).", "r²SCAN single point with electric field gradients on a coarser k-mesh as a check (16 atoms, 420 k-points, spin-polarised): 76 s on 16 vCPUs (Intel Xeon).", "r²SCAN single point (16 atoms, 936 k-points, spin-polarised): 4.7 min on 16 vCPUs (Intel Xeon).", "Together these used 2.0 vCPU-hours."]}}